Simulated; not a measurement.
{"formula": "Ti4Ta2Mo", "space_group": "P-1", "property": "optical response and colour of a metal", "method": {"name": "r²SCAN", "program": "dft", "known_error": "In our tests on 21 metals, its reflectance near 633 nm missed the measured one by 4 percentage points in the median, but by 19 to 28 in copper, TiN and AuAl₂, and in an earlier test by 38 in VN."}, "notes": ["The spectrum is that of independent particles, without local fields or spin–orbit coupling. The free electrons' damping isn't calculated, but taken as 0.1 eV. The transitions between bands are smeared by 0.1 eV, and their lifetimes, which would smooth peaks and dips, are left out.", "A reflectance is a flat surface's at normal incidence, and the colour is that of its mirror reflection in daylight. They and ε are means over polarisations. The film is free-standing and has that mean ε, and the sunlight is AM1.5G. The sphere is far smaller than the wavelength, and a value for a range is a mean over photon energy. The dip is the lowest clear local minimum from 390 to 750 nm, and its place is only rough.", "The lowest plasmon is taken as the first energy at which ε₁ rises through zero with an ε₂ under 2, or under 5 if that zero is sharp. The strongest peak of energy loss can lie far higher. Over 8 eV ε₁ often grazes zero, so the plasmon can be many eV wide, and another zero could have counted. Its energy hasn't been tested against measurement."], "structure": {"cell": {"a": 2.869, "b": 6.969, "c": 7.05, "alpha": 117.13, "beta": 98.94, "gamma": 98.64}, "sites": [["Ti", "2i", 0.0798, 0.5895, 0.8602], ["Ti", "2i", 0.2248, 0.1446, 0.7265], ["Ta", "2i", 0.453, 0.721, 0.5774], ["Mo", "1a", 0, 0, 0]], "relaxed_in": "r²SCAN", "starting_structure": "a calculated one from the Alexandria database"}, "values": {"unscreened_plasma_energy_of_free_electrons_eV": 3.69, "least_unscreened_plasma_energy_over_polarisations_eV": 3.4, "polarisation_of_plasmon_and_onset": "in the direction in which the crystal conducts best", "lowest_plasmon_eV": 19.38, "interband_onset_eV": null, "reflectance_percent": {"450 nm": 49, "550 nm": 54, "633 nm": 57, "650 nm": 58}, "permittivity_at_633_nm": {"ε1": -3.3, "ε2": 20}, "dip_in_reflectance": {"wavelength_nm": 430, "reflectance_percent": 48}, "interband_ε2": {"0.5 eV": 123, "0.75 eV": 69, "1 eV": 49, "1.25 eV": 35, "1.5 eV": 28, "2 eV": 20, "3 eV": 17, "5 eV": 13}, "plasmonic_quality_−ε1/ε2_at_633_nm": 0.16, "colour_CIELAB": {"L*": 78, "a*": 2, "b*": 5, "C*": 5}, "sunlight_absorbed_by_an_opaque_piece_percent": 37, "daylight_through_a_10_nm_film_percent": 24, "width_of_hyperbolic_range_eV": 0.0, "absorption_of_a_small_sphere_in_water_um2_per_um3": {"400 to 700 nm": 14, "700 to 1350 nm": 4.3}, "mean_interband_ε2_from_800_to_2500_nm": 54}, "ground_state": {"method": "r²SCAN", "program": "dft", "energy_above_hull_meV_per_atom": 76, "magnetic_order": "none"}, "notes_on_the_results": {"notes": ["The free electrons' plasma energy is 3.69 eV (4.1 at 7° from a, 3.5 at 59° from b and 3.4 at 31° from b). The plasmon is given for light polarised in the direction in which the crystal conducts best. That polarisation's ε₁ first rises through zero at 2.39 eV, but with an ε₂ of 15 that is too damped to count as a plasmon. The lowest zero that is sharp, or has little loss, is the plasmon at 19.38 eV.", "For light polarised in the direction in which the crystal conducts best, the ε₂ of the transitions between bands is already over 1 at 0.3 eV, the lowest energy that is looked at, so no onset is given. A clear window, in which it stays under 1 just above the plasmon, is looked for only where the plasmon lies under 5 eV.", "At 633 nm, depending on the polarisation, the reflectance runs from 56 to 58%, a contrast of 2 points.", "The absorption of a small sphere of it in water has no strong, clear peak between 0.5 and 5 eV, but rises to 38 μm² per μm³ by 5 eV. The sphere's plasmon needs ε₁ near −3.5 and a small ε₂.", "From 3.44 eV to 3.78 eV, ε₁ is negative for one polarisation and positive for another, and that is the widest of several such stretches. But to count as hyperbolic it has to be larger in size than ε₂ in both, and no such range is 0.05 eV wide. Within that stretch it comes nearest at 3.62 eV, where ε is −1.1 + 16i nearly perpendicular to the bc plane and 1.2 + 19i at 24° from b."]}, "run_times": {"this_property": ["r²SCAN single point with independent-particle optics (7 atoms, 540 k-points, 117 bands, k·p interpolation between the k-points): 46 s on 16 vCPUs (AMD EPYC)."]}}